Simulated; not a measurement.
{"title": "N₂H₄(g) → NH₂* + NH₂*, at two top atoms that face each other across a trough (bare Ga and bare N) on GaN(10-10)", "sort": "dissociative adsorption", "process": "epitaxy on GaN from the vapour, or its doping, pretreatment or contamination", "equation": "N₂H₄(g) → NH₂* + NH₂*", "surface": "GaN(10-10): the unreconstructed m-plane. It is clean. The site is two top atoms that face each other across a trough (Ga and N), which are bare. In the equation, * marks a group on the surface.", "molecules": ["hydrazine"], "series": [{"series": "dissociative adsorption, as the reaction changes (crystal: GaN; face: (10-10); cover of the other sites: none; at two top atoms that face each other across a trough (bare Ga and bare N))", "what_changes": "the reaction", "here": "N₂H₄(g) → NH₂* + NH₂*"}, {"series": "dissociative adsorption, as the site changes (reaction: N₂H₄(g) → NH₂* + NH₂*; crystal: GaN; face: (10-10); cover of the other sites: none)", "what_changes": "the site", "here": "at two top atoms that face each other across a trough (bare Ga and bare N)"}, {"series": "dissociative adsorption, as the crystal changes (reaction: N₂H₄(g) → NH₂* + NH₂*; face: (10-10); cover of the other sites: none; site: two top atoms that face each other across a trough)", "what_changes": "the crystal", "here": "GaN, at two top atoms that face each other across a trough (bare Ga and bare N)"}], "method": {"slab": "The slab has 6 atomic layers, and was built at the bulk's r²SCAN+rVV10 lattice constants. Its lowest two layers are held, as is the underside's ending of H. The top's reconstruction and cover were chosen, and weren't tested against others. For this record DFT relaxed all but the 48 held atoms of the slab's 112 (Ga₄₈N₄₈H₁₆), in a periodic cell of 12.71 by 10.35 Å at 90° (1.32 nm²) that is 22.5 Å high.", "dft": "Plane-wave PAW DFT in our DFT code, with a cutoff of 510 eV (around which the plane waves fade out), a 2×2 mesh of k-points shifted from Γ by 0.5 and 0.5 of a step, Gaussian smearing of 0.02 eV and a dipole correction. Each gas is one molecule in a box, at the same cutoff. Structures were converged on r²SCAN+rVV10's own forces, to 0.03 eV/Å unless a doubt says otherwise, by our optimiser, in which a learned potential only chooses the next point. Each energy is then a single point with a search for lower electronic states, magnetic ones included. The values in HSE06-D3(BJ), rev-vdW-DF2, RPBE and ωB97M-V are such single points on r²SCAN+rVV10's structures, and not those methods' own minima or saddles. RPBE has no dispersion term, so can put a state that dispersion binds, as it does a large adsorbed molecule, far too high.", "search": "Paths were searched with the potential PET-MAD (PET-MAD-S 1.6, learned from r²SCAN without spin), with D3(BJ) added. From 2 choices of reacting atoms it relaxed 97 poses with the bonds half made, tried to climb from 3 of them to saddles, and drove the bonds from 10 other starts, and found 10 paths, repeats included. The choices were of these sorts: NH₂ goes to the Ga atom and NH₂ to the N atom; NH₂ goes to the N atom and NH₂ to the Ga atom. 3 of the lowest paths were then tried in DFT. The record gives one that runs downhill from the gas if there is one, and otherwise the lowest, preferring those without side reactions. Each saddle has a negative curvature in DFT, and was followed down on both sides. A lower path, or another reaction altogether, may exist. Any barrier between the gas and the path's start wasn't searched for in DFT.", "zero_point_terms": "They are harmonic, from the vibrations of 14 atoms at and around the reacting bonds, with all the others held. Each is for r²SCAN+rVV10's own states, and needn't suit a method whose value is between others.", "warnings": "The optimiser's points go through the program's interface for dynamics, which can warn of a trajectory's energy whenever the search jumps to an unrelated structure. A real change of electronic state at a given structure shows against its single point, and is then listed as a doubt."}, "known_errors": ["This sort of step missed our check against measurements. Against 3 measured activation energies of hydrides' and HCl's sticking on Si(001) and Ge(001), with zero-point terms added and the lowest of our mechanisms for each, r²SCAN+rVV10 was off by 0.33 eV on average (98% of their mean size), and too low in each. On the same structures the error was 0.26 eV (77%) in HSE06-D3(BJ), 0.21 eV (62%) in rev-vdW-DF2, 0.19 eV (57%) in RPBE. An apparent activation energy of sticking is only a rough measure of the saddle's energy from the gas.", "In 94 random steps of this kind, a second search with two to four times the tries found a path more than 0.1 eV lower, or one with no barrier, in 6, where barriers averaged 1.0 eV. Six slower ones hadn't ended, and neither search can find a mechanism that wasn't among its routes.", "On our structures, mostly of non-metals, VASP's single points repeated 133 of r²SCAN+rVV10's barriers to 0.008 eV on average (1% of their mean size), and 159 reaction energies to 0.012 eV (1%). A finer k-mesh moved such values by under 0.01 eV on average (under 1%), and by 0.17 eV at most.", "Energies are electronic ones, extrapolated to no smearing, with no zero-point, thermal or entropy terms and no spin–orbit coupling. They hold for this slab and coverage, and the slab's size wasn't varied for this case."], "reacting_bonds": {"site_and_mechanism": "NH₂ goes to the Ga atom and NH₂ to the N atom", "bonds_to_form": ["N113–Ga2", "N114–N14"], "bonds_to_break": ["N113–N114"]}, "outcome": "One saddle was found on the path.", "values": [{"quantity": "barrier", "definition": "The energy of the saddle less that of the path's start.", "eV": {"r²SCAN+rVV10": 2.47, "HSE06-D3(BJ)": 2.8, "rev-vdW-DF2": 2.33, "RPBE": 2.24, "ωB97M-V": 2.97}, "agreement": "The slab's 4 methods with dispersion span 0.64 eV, or 26% of r²SCAN+rVV10's value.", "zero_point_term_to_add_eV": {"r²SCAN+rVV10": -0.15}}, {"quantity": "saddle's energy from the gas", "definition": "The energy of the saddle less that of the reactants apart. It's negative where the saddle lies below the gas's level.", "eV": {"r²SCAN+rVV10": 0.29, "HSE06-D3(BJ)": 0.7, "rev-vdW-DF2": 0.32, "RPBE": 1.02, "ωB97M-V": 0.86}, "agreement": "The slab's 4 methods with dispersion agree on the sign, and span 0.57 eV, or 197% of r²SCAN+rVV10's value. RPBE, without dispersion, has the same sign as r²SCAN+rVV10.", "zero_point_term_to_add_eV": {"r²SCAN+rVV10": -0.07}}, {"quantity": "reverse barrier", "definition": "The energy of the saddle less that of the path's end.", "eV": {"r²SCAN+rVV10": 1.99, "HSE06-D3(BJ)": 2.29, "rev-vdW-DF2": 1.88, "RPBE": 1.88, "ωB97M-V": 2.5}, "agreement": "The slab's 4 methods with dispersion span 0.62 eV, or 31% of r²SCAN+rVV10's value.", "zero_point_term_to_add_eV": {"r²SCAN+rVV10": -0.1}}, {"quantity": "adsorption energy", "definition": "The energy of the path's start less that of the reactants apart. It's negative where the gas binds, before it reacts. Only places near the reacting sites were searched.", "eV": {"r²SCAN+rVV10": -2.18, "HSE06-D3(BJ)": -2.11, "rev-vdW-DF2": -2.01, "RPBE": -1.23, "ωB97M-V": -2.11}, "agreement": "The slab's 4 methods with dispersion agree on the sign, and span 0.17 eV, or 8% of r²SCAN+rVV10's value. RPBE, without dispersion, has the same sign as r²SCAN+rVV10.", "zero_point_term_to_add_eV": {"r²SCAN+rVV10": 0.08}}, {"quantity": "reaction energy", "definition": "The energy of the path's end less that of the reactants apart. It's negative where the step releases energy. The product is the minimum in which this path ends, and may not be the lowest.", "eV": {"r²SCAN+rVV10": -1.7, "HSE06-D3(BJ)": -1.59, "rev-vdW-DF2": -1.56, "RPBE": -0.87, "ωB97M-V": -1.65}, "agreement": "The slab's 4 methods with dispersion agree on the sign, and span 0.14 eV, or 8% of r²SCAN+rVV10's value. RPBE, without dispersion, has the same sign as r²SCAN+rVV10.", "zero_point_term_to_add_eV": {"r²SCAN+rVV10": 0.03}}, {"quantity": "reaction energy to the lowest product found", "definition": "The same equation's energy, to the lowest product of a separate search over sites and conformers, which a learned potential proposed and DFT relaxed. No path to that product was calculated. This case's series take this value. Its route or site, before it relaxed: NH₂ goes to the Ga atom and NH₂ to the N atom. In it Ga2 is bonded to N6, N22, N23 and N113; N14 is bonded to N114, Ga10, Ga19 and Ga18; N113 is bonded to H117, H118, Ga2 and Ga1; N114 is bonded to H116, H115, N14 and Ga10.", "eV": {"r²SCAN+rVV10": -1.88, "HSE06-D3(BJ)": -1.79, "rev-vdW-DF2": -1.65, "RPBE": -0.94, "ωB97M-V": -1.85}, "agreement": "The slab's 4 methods with dispersion agree on the sign, and span 0.23 eV, or 12% of r²SCAN+rVV10's value. RPBE, without dispersion, has the same sign as r²SCAN+rVV10."}], "rate_constants": {"about": "log₁₀ of rates in s⁻¹ over one saddle at one site, by harmonic transition-state theory. Each takes its method's energies, and r²SCAN+rVV10's quantum vibrations of the atoms that the zero-point terms cover, with those under 50 cm⁻¹ raised to that. The spread is that of the methods with dispersion. It isn't the whole error, since tunnelling, other paths, anharmonic motion and the other atoms' entropy are left out. None is given where a barrier is too low for the theory, or from a molecule that the method binds by under 3kT. They haven't been checked against measurements, and aren't rates of growth or etching.", "tables": [{"of": "From the gas over the saddle. It's for a free site and an ideal gas at 1 Torr, and holds while adsorbed molecules mostly desorb again. None is given where they would mostly fill the site.", "rates": [{"celsius": 700, "log10_per_second": {"r²SCAN+rVV10": 0.7, "HSE06-D3(BJ)": -1.4, "rev-vdW-DF2": 0.5, "RPBE": -3.1, "ωB97M-V": -2.3}, "spread_in_decades": 3.0}, {"celsius": 900, "log10_per_second": {"r²SCAN+rVV10": 1.0, "HSE06-D3(BJ)": -0.7, "rev-vdW-DF2": 0.9, "RPBE": -2.1, "ωB97M-V": -1.4}, "spread_in_decades": 2.4}, {"celsius": 1100, "log10_per_second": {"r²SCAN+rVV10": 1.3, "HSE06-D3(BJ)": -0.2, "rev-vdW-DF2": 1.2, "RPBE": -1.3, "ωB97M-V": -0.7}, "spread_in_decades": 2.0}]}, {"of": "From the path's start over the saddle. The molecule can desorb instead, so this doesn't rank gases by how readily they react.", "rates": [{"celsius": 700, "log10_per_second": {"r²SCAN+rVV10": 2.1, "HSE06-D3(BJ)": 0.4, "rev-vdW-DF2": 2.9, "RPBE": 3.3, "ωB97M-V": -0.5}, "spread_in_decades": 3.4}, {"celsius": 900, "log10_per_second": {"r²SCAN+rVV10": 4.3, "HSE06-D3(BJ)": 2.9, "rev-vdW-DF2": 4.9, "RPBE": 5.3, "ωB97M-V": 2.1}, "spread_in_decades": 2.8}, {"celsius": 1100, "log10_per_second": {"r²SCAN+rVV10": 5.8, "HSE06-D3(BJ)": 4.6, "rev-vdW-DF2": 6.4, "RPBE": 6.7, "ωB97M-V": 4.0}, "spread_in_decades": 2.4}]}, {"of": "Backwards from the path's end over the saddle.", "rates": [{"celsius": 700, "log10_per_second": {"r²SCAN+rVV10": 3.6, "HSE06-D3(BJ)": 2.1, "rev-vdW-DF2": 4.2, "RPBE": 4.2, "ωB97M-V": 1.0}, "spread_in_decades": 3.2}, {"celsius": 900, "log10_per_second": {"r²SCAN+rVV10": 5.4, "HSE06-D3(BJ)": 4.1, "rev-vdW-DF2": 5.8, "RPBE": 5.8, "ωB97M-V": 3.1}, "spread_in_decades": 2.7}, {"celsius": 1100, "log10_per_second": {"r²SCAN+rVV10": 6.6, "HSE06-D3(BJ)": 5.5, "rev-vdW-DF2": 7.0, "RPBE": 7.0, "ωB97M-V": 4.7}, "spread_in_decades": 2.3}]}]}, "states": {"about": "All of these are r²SCAN+rVV10's, unless a key names another method. An atom's number is its place in the cell, and a bonded neighbour is any atom within about 1.3 times the sum of the covalent radii, which at a saddle can be a mere contact. Energies count from the surface before the step, with any arriving gas far away. An imaginary wavenumber is from DFT's curvature along a direction that the optimiser's model gave, so its size is a lower limit. Stiff vibrations are the harmonic ones above 1300 cm⁻¹, of the atoms around the reacting bonds alone. A slab's gap and edges are those of the whole thin slab at its k-points, surface states and underside included, so they aren't the material's own. Those points omit Γ, so they can overstate even the slab's gap, and serve only to compare states. Where a molecule has no bound empty level, its LUMO is a state of its box. The dipole is the whole cell's, and is positive where its positive end is on top.", "in_order": [{"state": "the surface before the step", "is": "a minimum", "bonded_neighbours_Å": {"Ga2": "N6 1.81, N22 1.90, N23 1.90", "N14": "Ga10 1.81, Ga18 1.88, Ga19 1.88"}, "bader_charges_e": {"Ga2": 1.55, "N14": -1.59}, "gap_eV": {"r²SCAN+rVV10": 2.66, "HSE06-D3(BJ)": 3.49}, "band_edges_from_the_vacuum_eV": {"r²SCAN+rVV10": {"highest_filled": -5.93, "lowest_empty": -3.26}, "HSE06-D3(BJ)": {"highest_filled": -6.32, "lowest_empty": -2.84}}, "dipole_e_Å": 0.14}, {"state": "the arriving gas", "is": "a molecule of N₂H₄", "lengths_Å": {"N113–N114": 1.43}, "stiff_vibrations_per_cm": [1306, 1338, 1673, 1688, 3439, 3452, 3548, 3554], "bonded_neighbours_Å": {"N113": "H117 1.01, H118 1.02, N114 1.43", "N114": "H115 1.01, H116 1.02, N113 1.43"}, "bader_charges_e": {"N113": -0.69, "N114": -0.69}, "homo_lumo_gap_eV": {"r²SCAN+rVV10": 5.76, "HSE06-D3(BJ)": 6.3}}, {"state": "the path's start", "is": "a minimum", "energy_eV": -2.18, "lengths_Å": {"N113–Ga2": 2.18, "N114–N14": 3.58, "N113–N114": 1.47}, "stiff_vibrations_per_cm": [1301, 1445, 1638, 1652, 2828, 2916, 3507, 3528], "bonded_neighbours_Å": {"Ga2": "N6 1.84, N23 1.93, N22 1.95, N113 2.18", "N14": "Ga10 1.83, Ga18 1.92, Ga19 1.93", "N113": "H118 1.01, H117 1.05, N114 1.47, Ga2 2.18", "N114": "H115 1.01, H116 1.05, N113 1.47, Ga3 2.17"}, "bader_charges_e": {"Ga2": 1.63, "N14": -1.61, "N113": -0.81, "N114": -0.81, "sum over the atoms from the gas": 0.13}, "gap_eV": {"r²SCAN+rVV10": 2.51, "HSE06-D3(BJ)": 3.33}, "dipole_e_Å": 0.92, "other_bonds_since_the_reactants": "Ga3–N114 formed"}, {"state": "the saddle", "is": "a saddle", "energy_eV": 0.29, "lengths_Å": {"N113–Ga2": 1.98, "N114–N14": 1.99, "N113–N114": 1.96}, "angles_deg": {"N114–N113–Ga2": 76, "N113–N114–N14": 157}, "imaginary_wavenumber_per_cm": 420, "stiff_vibrations_per_cm": [1501, 1533, 3399, 3468, 3517, 3582], "bonded_neighbours_Å": {"Ga2": "N6 1.87, N113 1.98, N23 2.00, N22 2.00, N114 2.42", "N14": "Ga10 1.84, Ga18 1.93, Ga19 1.93", "N113": "H118 1.01, H117 1.01, Ga2 1.98", "N114": "H115 1.02, H116 1.02, Ga2 2.42"}, "bader_charges_e": {"Ga2": 1.73, "N14": -1.4, "N113": -1.06, "N114": -0.68, "sum over the atoms from the gas": -0.21}, "gap_eV": {"r²SCAN+rVV10": 2.16, "HSE06-D3(BJ)": 2.97}, "dipole_e_Å": 0.67}, {"state": "the path's end", "is": "a minimum", "energy_eV": -1.7, "lengths_Å": {"N113–Ga2": 2.09, "N114–N14": 1.47, "N113–N114": 3.12}, "stiff_vibrations_per_cm": [1308, 1536, 1621, 3396, 3477, 3489, 3581], "bonded_neighbours_Å": {"Ga2": "N6 1.87, N22 1.95, N23 2.05, N113 2.09", "N14": "N114 1.47, Ga10 1.92, Ga19 1.99, Ga18 2.01", "N113": "H118 1.01, H117 1.02, Ga1 2.04, Ga2 2.09", "N114": "H116 1.02, H115 1.02, N14 1.47"}, "bader_charges_e": {"Ga2": 1.66, "N14": -1.09, "N113": -1.26, "N114": -0.72, "sum over the atoms from the gas": -0.51}, "gap_eV": {"r²SCAN+rVV10": 2.04, "HSE06-D3(BJ)": 2.85}, "dipole_e_Å": 0.63, "other_bonds_since_the_reactants": "Ga1–N113 formed"}]}, "structures": {"about": "Positions in Å of the reacting groups and the atoms that hold them, with the vacuum along +z. The slab is periodic in its plane, so two bonded atoms may be printed a cell apart. The minima and saddles are r²SCAN+rVV10's.", "the path's start": "Ga1 1.60 2.73 13.63; Ga2 4.84 2.67 13.78; Ga3 7.87 2.67 13.78; N6 4.78 4.51 13.92; Ga10 4.77 -2.44 13.63; N14 4.80 -0.63 13.92; Ga18 3.18 -0.03 13.09; Ga19 6.35 -0.03 12.96; N22 3.21 1.91 13.04; N23 6.36 1.91 12.87; N113 5.63 1.61 15.52; N114 7.10 1.60 15.51; H115 7.44 1.84 16.43; H116 7.42 0.63 15.25; H117 5.29 0.64 15.29; H118 5.31 1.89 16.44", "the saddle": "Ga1 1.60 2.71 13.62; Ga2 4.77 2.72 14.03; Ga3 7.93 2.71 13.62; N6 4.77 4.59 13.85; Ga10 4.77 -2.60 13.61; N14 4.77 -0.77 13.82; Ga18 3.17 -0.02 13.04; Ga19 6.36 -0.02 13.04; N22 3.22 1.92 13.04; N23 6.31 1.92 13.04; N113 4.77 2.43 15.99; N114 4.77 0.63 15.24; H115 5.58 0.26 15.74; H116 3.95 0.27 15.74; H117 3.95 2.68 16.53; H118 5.59 2.68 16.53", "the path's end": "Ga1 1.73 2.69 13.92; Ga2 4.58 2.69 13.96; Ga3 7.91 2.72 13.66; N6 4.75 4.55 13.89; Ga10 4.76 -2.59 13.58; N14 4.77 -0.70 13.88; Ga18 3.12 0.01 12.97; Ga19 6.40 0.02 13.01; N22 3.18 1.90 12.85; N23 6.27 1.93 13.10; N113 3.10 2.47 15.42; N114 4.80 -0.14 15.24; H115 5.66 -0.44 15.69; H116 4.02 -0.53 15.76; H117 3.05 3.23 16.09; H118 3.14 1.60 15.94"}, "run_times": ["relaxations with the learned potential PET-MAD and D3(BJ) (112 atoms): 22 s on 8 vCPUs (Intel Xeon).", "search for the step's paths with the learned potential PET-MAD and D3(BJ) (118 atoms): 3,223 s on 16 vCPUs (AMD EPYC).", "r²SCAN+rVV10 relaxation in our DFT code, with the learned potential PET-MAD choosing the steps, 5 runs (112 to 118 atoms): 52 to 140 s each on 16 vCPUs (AMD EPYC, Intel Xeon).", "r²SCAN+rVV10 single point in our DFT code, with a search for lower electronic states, 8 runs (112 to 118 atoms): 128 to 391 s each on 16 vCPUs (AMD EPYC, Intel Xeon).", "r²SCAN+rVV10 relaxation of a molecule in our DFT code, with the learned potential PET-MAD choosing the steps (6 atoms): 17 s on 8 vCPUs (AMD EPYC).", "r²SCAN+rVV10 single point of a molecule in our DFT code, with a search for lower electronic states (6 atoms): 16 s on 8 vCPUs (AMD EPYC).", "r²SCAN+rVV10 search for saddles and their ends in our DFT code, with the learned potential PET-MAD choosing the steps (118 atoms): 1,382 s on 16 vCPUs (AMD EPYC).", "search for the lowest product with the learned potential PET-MAD and D3(BJ) (118 atoms): 351 s on 16 vCPUs (Intel Xeon).", "rev-vdW-DF2 single point in our DFT code, with a search for lower electronic states, 2 runs (112 to 118 atoms): 71 to 102 s each on 16 vCPUs (AMD EPYC).", "RPBE single point in our DFT code, with a search for lower electronic states, 2 runs (112 to 118 atoms): 63 to 77 s each on 16 vCPUs (AMD EPYC).", "HSE06-D3(BJ) single point in our DFT code, with a search for lower electronic states, 2 runs (112 to 118 atoms): 23 s each on one H100.", "ωB97M-V single point in our DFT code, with a search for lower electronic states, 2 runs (112 to 118 atoms): 54 s each on one H100.", "rev-vdW-DF2 single point of a molecule in our DFT code, with a search for lower electronic states (6 atoms): 9 s on 8 vCPUs (AMD EPYC).", "RPBE single point of a molecule in our DFT code, with a search for lower electronic states (6 atoms): 6 s on 8 vCPUs (AMD EPYC).", "HSE06-D3(BJ) single point of a molecule in our DFT code, with a search for lower electronic states (6 atoms): 14 s on 8 vCPUs (AMD EPYC).", "ωB97M-V single point of a molecule in our DFT code, with a search for lower electronic states (6 atoms): 33 s on 8 vCPUs (AMD EPYC).", "rev-vdW-DF2 single points on 3 structures in our DFT code, with a search for lower electronic states (118 atoms): 481 s on 16 vCPUs (Intel Xeon).", "RPBE single points on 3 structures in our DFT code, with a search for lower electronic states (118 atoms): 438 s on 16 vCPUs (Intel Xeon 6975P-C).", "HSE06-D3(BJ) single points on 3 structures in our DFT code, with a search for lower electronic states (118 atoms): 69 s on one H100.", "ωB97M-V single points on 3 structures in our DFT code, with a search for lower electronic states (118 atoms): 157 s on one H100.", "r²SCAN+rVV10 force constants by finite differences in our DFT code, 4 runs (112 to 118 atoms): 1,042 to 1,870 s each on 16 vCPUs (AMD EPYC, Intel Xeon).", "r²SCAN+rVV10 force constants by finite differences in our DFT code (6 atoms): 58 s on 8 vCPUs (AMD EPYC)."]}